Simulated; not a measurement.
{"material": "amorphous Si₇₂Ca₁₆P₆Ti₆ oxide", "family": "silicate glasses and oxynitrides", "design": {"base": "Si", "second": "Ti", "second_percent": 6, "third": "P", "third_percent": 6, "fourth": "Ca", "fourth_percent": 16, "nitrogen": 0}, "nominal_atomic_percent": {"Ca": 5.57, "O": 65.16, "P": 2.09, "Si": 25.09, "Ti": 2.09}, "method": "One cell of this glass, which learned potentials quenched from the melt and DFT then relaxed. One cell's values scatter about the glass's. Springs kept the hot anions from pairing. So fast a quench leaves more disorder than a real glass has, and the composition may really crystallise or unmix. VASP then calculated the cells in r²SCAN+rVV10 at one k-point, without spin. A cell counts as relaxed if no force is over 0.15 eV/Å. A learned potential proposes how the ions follow a strain or a field, and directions in which it slides are pinned. That can leave one cell's modulus a fifth too high. The moduli are Voigt's averages, an upper bound. Neighbours are counted within 1.32 times the cation's usual distance to its three nearest anions, and their means are over the cations. The mean bond length averages each kind of bond's median. The formation energy is from the elements' crystals and molecules, whose runs had their own cutoff and k-meshes, with no correction. The electrons' responses are plain r²SCAN's. The spectrum is of independent electrons on a finer mesh, with the empty bands raised by HSE06's shift. Tauc's line is fitted where α is 30,000 to 200,000 per cm, and no gap is given where it ends well below the cells' lowest transitions. The index is at 633 nm, from ε∞ in a finite field, with that spectrum's dispersion.", "check_against_measurements": {"summary": "Against measurements on dense films and bulk glasses of oxides and oxynitrides, this method's mean error, and its root-mean-square error in a change, were: density 1% low and 5% (45 cases); Young's modulus 18% low and 21% (29 cases); index 1% high and 3% (34 cases); dielectric constant κ 3% low and 37% (76 cases); Tauc gap 13% low and 23% (31 cases, and 1 with no value). Over amorphous materials of all sorts, they were 1% high and 2% for 50 bond lengths, and 1% high and 13% for 53 coordination numbers. No formation energy or thermal conductivity was compared.", "properties": {"density": {"bar": "met", "least_change_taken_as_resolved": "12%"}, "Young's modulus": {"bar": "missed, with an error in a change of 21% (23% among films), against a bar of 11% and 64% for predicting no change", "least_change_taken_as_resolved": "26%"}, "refractive index": {"bar": "missed, with an error in a change of 4.1% among films, against a bar of 3.5% and 19% for predicting no change", "least_change_taken_as_resolved": "7%"}, "dielectric constant κ": {"bar": "missed, with an error in a change of 37% (45% among films), against a bar of 15% and 90% for predicting no change", "least_change_taken_as_resolved": "57%"}, "Tauc gap": {"bar": "missed, with an error in a change of 23%, against a bar of 9% and 39% for predicting no change", "least_change_taken_as_resolved": "26%"}, "mean bond length": {"bar": "missed, with an error in a change of 2.7% among films, against a bar of 2% and 22% for predicting no change", "least_change_taken_as_resolved": "4%"}, "mean coordination number": {"bar": "missed, with an error in a change of 13% (15% among films), against a bar of 10% and 69% for predicting no change", "least_change_taken_as_resolved": "17%"}}}, "atoms_in_the_cell": {"Ca": 5, "O": 64, "P": 2, "Si": 25, "Ti": 2}, "density_g_per_cm3": 2.515, "youngs_modulus_gpa": 68.148, "mean_coordination": 4.412, "mean_bond_length_angstrom": 1.795, "formation_energy_ev_per_atom": -3.006, "static_dielectric_constant": 6.072, "refractive_index": 1.571, "bulk_modulus_gpa": 40.536, "shear_modulus_gpa": 27.934, "electronic_dielectric_constant": 2.43, "hse06_gap_between_levels_at_gamma_ev": 4.57, "failures": [], "structure_from_the_learned_potential": {"cubic_cell_side_angstrom": 11.126, "positions_angstrom": {"Ca": [[0.981, 7.783, 2.418], [4.209, 10.276, 1.741], [10.634, 7.036, 6.308], [4.675, 10.82, 6.03], [2.42, 5.614, 4.674]], "O": [[10.962, 8.76, 4.939], [0.813, 1.963, 9.629], [0.512, 0.39, 4.836], [2.514, 4.294, 8.779], [5.376, 1.406, 1.275], [5.976, 3.023, 8.149], [9.659, 4.816, 4.721], [2.988, 1.145, 8.381], [7.472, 6.836, 2.1], [5.715, 6.826, 0.179], [1.149, 5.462, 6.615], [3.314, 10.874, 10.926], [3.469, 5.643, 10.719], [5.032, 1.041, 9.82], [5.609, 5.195, 9.207], [6.496, 5.041, 4.607], [9.888, 7.452, 1.956], [6.77, 8.984, 9.6], [4.22, 9.868, 3.945], [9.843, 3.703, 2.442], [8.161, 8.664, 0.527], [9.443, 9.001, 9.387], [1.671, 1.06, 2.602], [3.587, 3.008, 10.977], [10.293, 1.132, 1.944], [8.919, 5.577, 7.192], [9.973, 2.859, 0.005], [10.666, 6.747, 8.893], [6.119, 3.24, 10.665], [2.7, 9.819, 6.544], [2.8, 1.772, 4.864], [9.227, 10.795, 4.417], [0.72, 8.568, 10.489], [7.926, 4.128, 9.305], [2.292, 9.946, 9.179], [5.368, 5.299, 2.253], [6.91, 0.285, 3.134], [0.596, 3.03, 4.155], [2.859, 7.502, 3.746], [1.228, 4.124, 11.05], [4.558, 7.58, 9.125], [5.14, 2.298, 5.788], [7.84, 7.045, 5.509], [10.605, 4.168, 9.037], [0.457, 8.747, 7.79], [5.101, 8.024, 2.394], [3.2, 4.044, 6.315], [7.632, 3.308, 6.2], [6.729, 0.708, 6.832], [8.201, 6.706, 9.849], [6.894, 9.55, 5.028], [6.305, 2.901, 3.171], [0.828, 10.924, 0.331], [4.709, 10.141, 8.454], [0.686, 0.175, 7.651], [6.139, 8.387, 7.154], [0.644, 5.522, 3.342], [5.213, 7.54, 4.95], [7.97, 2.041, 1.411], [4.085, 3.959, 3.996], [0.123, 10.038, 2.743], [8.147, 9.08, 2.858], [2.486, 8.957, 1.08], [1.173, 2.741, 7.166]], "P": [[6.464, 3.897, 9.3], [8.521, 7.975, 1.86]], "Si": [[5.867, 6.751, 1.766], [3.758, 0.039, 9.361], [9.53, 2.46, 1.479], [10.781, 4.302, 3.632], [2.7, 4.246, 10.385], [4.793, 6.323, 10.095], [10.774, 10.206, 4.346], [5.624, 4.316, 3.517], [0.486, 0.215, 1.821], [1.396, 1.505, 8.194], [0.083, 3.28, 10.209], [1.89, 9.749, 10.908], [10.91, 8.296, 9.224], [5.543, 8.775, 8.585], [4.246, 8.274, 3.851], [3.799, 2.97, 5.283], [1.59, 9.925, 7.628], [6.607, 8.039, 5.643], [6.527, 2.243, 6.734], [1.861, 4.214, 7.293], [6.684, 1.646, 2.266], [1.34, 1.582, 4.139], [4.943, 2.124, 10.962], [7.808, 10.273, 3.916], [8.15, 8.287, 10.047]], "Ti": [[8.091, 5.014, 5.598], [9.309, 5.475, 8.901]]}}, "structure_relaxed_by_dft": {"cubic_cell_side_angstrom": 11.122, "positions_angstrom": {"Ca": [[0.978, 7.79, 2.431], [4.191, 10.3, 1.755], [10.603, 7.039, 6.298], [4.679, 10.814, 6.031], [2.424, 5.637, 4.698]], "O": [[10.958, 8.772, 4.951], [0.802, 1.947, 9.61], [0.513, 0.403, 4.838], [2.503, 4.283, 8.779], [5.375, 1.406, 1.271], [5.978, 3.016, 8.149], [9.661, 4.805, 4.734], [2.99, 1.146, 8.358], [7.476, 6.849, 2.097], [5.72, 6.815, 0.174], [1.131, 5.458, 6.614], [3.315, 10.872, 10.914], [3.472, 5.628, 10.714], [5.03, 1.04, 9.805], [5.611, 5.191, 9.191], [6.473, 5.039, 4.64], [9.887, 7.46, 1.964], [6.775, 8.984, 9.59], [4.22, 9.875, 3.944], [9.855, 3.718, 2.436], [8.175, 8.668, 0.528], [9.452, 8.994, 9.378], [1.681, 1.056, 2.601], [3.566, 2.986, 10.974], [10.3, 1.145, 1.948], [8.898, 5.588, 7.197], [9.961, 2.855, 11.118], [10.668, 6.733, 8.889], [6.1, 3.246, 10.659], [2.714, 9.786, 6.526], [2.804, 1.772, 4.871], [9.22, 10.801, 4.418], [0.732, 8.564, 10.48], [7.922, 4.121, 9.305], [2.299, 9.949, 9.169], [5.378, 5.301, 2.26], [6.898, 0.289, 3.138], [0.61, 3.039, 4.15], [2.859, 7.505, 3.734], [1.213, 4.105, 11.048], [4.557, 7.576, 9.118], [5.14, 2.308, 5.797], [7.852, 7.044, 5.487], [10.606, 4.161, 9.014], [0.472, 8.725, 7.785], [5.1, 8.029, 2.389], [3.191, 4.047, 6.324], [7.64, 3.3, 6.207], [6.721, 0.692, 6.826], [8.202, 6.702, 9.853], [6.888, 9.544, 5.027], [6.283, 2.899, 3.182], [0.827, 10.922, 0.328], [4.712, 10.134, 8.443], [0.696, 0.154, 7.626], [6.148, 8.358, 7.152], [0.647, 5.541, 3.364], [5.208, 7.541, 4.943], [7.969, 2.056, 1.43], [4.073, 3.965, 4.004], [0.117, 10.043, 2.748], [8.147, 9.089, 2.854], [2.487, 8.963, 1.091], [1.165, 2.732, 7.151]], "P": [[6.461, 3.892, 9.296], [8.523, 7.984, 1.865]], "Si": [[5.87, 6.753, 1.764], [3.756, 0.037, 9.344], [9.53, 2.47, 1.477], [10.786, 4.31, 3.637], [2.687, 4.235, 10.387], [4.794, 6.315, 10.087], [10.767, 10.216, 4.351], [5.614, 4.321, 3.529], [0.487, 0.218, 1.818], [1.389, 1.493, 8.174], [0.073, 3.266, 10.192], [1.895, 9.749, 10.905], [10.919, 8.283, 9.218], [5.547, 8.767, 8.573], [4.244, 8.278, 3.843], [3.797, 2.975, 5.294], [1.602, 9.901, 7.612], [6.61, 8.03, 5.633], [6.531, 2.234, 6.737], [1.844, 4.209, 7.294], [6.677, 1.653, 2.271], [1.347, 1.588, 4.136], [4.934, 2.118, 10.954], [7.8, 10.274, 3.918], [8.155, 8.289, 10.045]], "Ti": [[8.086, 5.002, 5.605], [9.303, 5.469, 8.904]]}}, "run_times": ["melt and quench on the learned potential PET-MAD-S 1.6 (with VASP's single points, to correct its pressure), 6 runs (98 to 101 atoms): 3,796 to 10,063 s each on 4 vCPUs (AMD EPYC, Intel Xeon).", "r²SCAN+rVV10 relaxation in VASP, 6 runs (98 to 101 atoms): 311 to 2,233 s each on 16 vCPUs (AMD EPYC, Intel Xeon).", "r²SCAN response to a field in VASP, 4 runs (98 to 100 atoms): 939 to 2,693 s each on 16 vCPUs (AMD EPYC, Intel Xeon).", "r²SCAN response to a field in VASP (again, by damped steps, as the Born charges had missed their sum rule), 3 runs (98 to 100 atoms): 1,692 to 2,466 s each on 16 vCPUs (AMD EPYC, Intel Xeon).", "r²SCAN+rVV10 force constants in VASP, 4 runs (98 to 100 atoms): 541 to 4,553 s each on 16 vCPUs (AMD EPYC, Intel Xeon).", "r²SCAN+rVV10 elastic constants in VASP, 6 runs (98 to 101 atoms): 976 to 1,575 s each on 16 vCPUs (AMD EPYC, Intel Xeon).", "HSE06 levels in VASP, 4 runs (98 to 100 atoms): 145 to 193 s each on 16 vCPUs (AMD EPYC, Intel Xeon).", "r²SCAN optical spectrum in VASP, 4 runs (98 to 100 atoms): 462 to 857 s each on 16 vCPUs (AMD EPYC, Intel Xeon)."]}